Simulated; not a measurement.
{"formula": "Nb2Pd3Se8", "space_group": "Pbam", "property": "point defect", "of": {"defect": "F on Se's site", "site": ["Se", "4h", 0.0672, 0.3756, 0.5]}, "method": {"name": "HSE06 supercell at one k-point, with the atoms held where r²SCAN left them after a search in PBEsol, and corrected for its size", "program": "VASP 6.6.1, with our DFT code for the band gap and the permittivities, and pydefect 0.10.1 for the correction"}, "notes": ["Only the nearest neighbours are listed, so longer bonds may be left out."], "values": {"host_band_gap_eV": 1.01, "stable_charges": [1, 0], "transition_levels": [{"charges": "+1/0", "above_valence_band_eV": 0.69, "below_conduction_band_eV": 0.31}]}, "structure": {"cell": {"a": 11.029, "b": 15.384, "c": 3.592}, "sites": [["Pd", "2a", 0, 0, 0], ["Pd", "4g", 0.1398, 0.2776, 0], ["Nb", "4h", 0.2, 0.8776, 0.5], ["Se", "4g", 0.0316, 0.8427, 0], ["Se", "4g", 0.2227, 0.0011, 0], ["Se", "4h", 0.0672, 0.3756, 0.5], ["Se", "4h", 0.2341, 0.7131, 0.5]], "relaxed_in": "r²SCAN", "starting_structure": "a calculated one from the Materials Project"}, "ground_state": {"method": "r²SCAN", "program": "our DFT code", "energy_above_hull_meV_per_atom": 0, "magnetic_order": "none"}, "notes_on_the_results": {"notes": ["Charges from +1 to −1 were calculated, in a supercell of 78 atoms whose images lie 10.8 Å apart. There, at one mean-value k-point, away from Γ, VASP relaxed 13 defect structures with PBEsol, and then, with r²SCAN, the best at each charge that the defect held. A relaxation stops, often at its first step in the second functional, once it is predicted to gain under 4 meV more in the first or 8 meV in the second, and that gain is counted. One that runs out of steps may have up to 50 meV left. The size correction (after Kumagai and Oba) uses a static permittivity of 12.9 to 19.2 by axis. Of three sites it is on the one that is lowest at a charge of +1, by 0.03 and 0.28 eV in PBEsol. Its other charges were started only there, and on another site its levels may differ. Of the four sites that Se has, only three were calculated.", "VASP then ran HSE06 on three of the defect's structures and on the perfect cell, with the atoms held. Those are the states that were stable in r²SCAN or might become so, and the hybrid hasn't tested any other charge. The valence-band top is the perfect cell's highest level, moved by r²SCAN's step from its k-point to the true top, and the gap of 1.0 eV is HSE06's by our DFT code.", "As the Fermi level rises through the gap, the defect's charge goes from +1 to 0. (+1/0) lies 0.69 eV above the valence-band top and 0.31 eV below the conduction-band bottom. No negative state was found to be stable in the gap (though the crossing (0/−1) lies only 0.11 eV inside the conduction band).", "Counting from the valence-band top, the study from r²SCAN's energies, in the same gap, has (+1/0) at 0.67 eV; (0/−1) at 1.00 eV.", "At a charge of +1, it has 1 Nb at 2.10 Å and 2 Pd at 2.34 Å, where Se had 2 Pd at 2.48 Å and 1 Nb at 2.57 Å, and lies 0.5 Å off the site. At a charge of 0, with one unpaired electron and 50% of the atoms' spin on two Pd, it has 1 Nb at 2.07 Å and 2 Pd at 2.43 to 2.47 Å, where Se had 2 Pd at 2.48 Å and 1 Nb at 2.57 Å, and lies 0.5 Å off the site.", "The remaining notes are on the crystal's structure and ground state.", "At its size, the gap in r²SCAN is typically 20 to 40% too narrow, by our tests, and can be under half the real one."], "on_the_method": {"known_error": "Twenty donors' levels were 0.13 eV from measured ones on average, but the eight deeper than 0.1 eV were 0.3 off and the worst 1.2."}}, "run_times": {"this_property": ["Our DFT code, r²SCAN single point (26 atoms, 20 k-points): 37 s on 4 vCPUs (Intel Xeon).", "Our DFT code, HSE06 single point with band energies (26 atoms, 24 k-points, bands at 4 k-points): 7.4 min on 32 vCPUs (Intel Xeon).", "Our DFT code, HSE06 single point (26 atoms, 24 k-points): 7.0 min on 32 vCPUs (Intel Xeon).", "Our DFT code, r²SCAN single point with band energies (26 atoms, 32 k-points, bands at 4 k-points): 84 s on 4 vCPUs (Intel Xeon).", "Our DFT code, r²SCAN DFPT Γ-point phonons, permittivity and Born charges with their ground state (26 atoms, 72 k-points, further k-points of its own for the field's response): 11 min on 16 vCPUs (Intel Xeon).", "pydefect, finite-size charge corrections, 21 runs: 2 to 3 s each on 4 vCPUs (AMD EPYC), summing to 46 s.", "Its runs, timed or not, include those on the perfect crystal, and the semilocal search for the defect's structures."]}}